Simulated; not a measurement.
{"formula": "Zr4Pt2O", "space_group": "I4/mmm", "property": "orbital make-up of the electronic states", "method": {"name": "r²SCAN, with Löwdin's projections of the states", "program": "our DFT code", "known_error": "In our tests on 61 crystals, our DFT code and VASP agreed within 0.05 eV on a centre and 1 point on a share nine times in ten, but another choice of orbitals often changes a share by 10 to 60% of itself, and typically moves a centre by 0.1 eV, or by 0.3 for an early metal's d and 0.7 for a metal's p."}, "notes": ["Our DFT code projects the states on free atoms' orbitals, made orthogonal by Löwdin's method, and our own script averages over energy, so counts and shares are approximate.", "A shell's centre is the mean energy of the middle 80% of its filled states, over all its element's atoms, and its marks are the means around their 10% and 90% points. Its count includes its share of the bonds, so a formally empty shell has one too.", "What a shell has below the lowest energy that is counted, as in the 2s bands of N, O and F, is left out, so its count can be short.", "Energies are from the Fermi level, and states are counted down to −12 eV. A shell may have gaps between its marks, so its centre is a mean and needn't be a level. Weight in a distant band can pull a mark far out, and the centre too.", "Densities of states are of both spins, and are converged to about 5%, except beside narrow peaks and in dips. Those at the Fermi level are averaged over about 0.1 eV, so beside a steep edge they take in its tail.", "The rest of the states lies in shells that aren't named, such as most elements' outer s, or in no orbital, as between the atoms. Most metals' empty p shells aren't projected on, so their neighbours' counts and shares take in part of that weight.", "These states are calculated without spin–orbit coupling, which would split Pt 5d."], "structure": {"cell": {"a": 4.312, "c": 14.005}, "sites": [["Zr", "4c", 0, 0.5, 0], ["Zr", "4e", 0, 0, 0.1851], ["Pt", "4e", 0, 0, 0.366], ["O", "2a", 0, 0, 0]], "relaxed_in": "r²SCAN", "starting_structure": "a calculated one from the Alexandria database"}, "values": {"filled_shells": {"Zr 4d": {"electrons_per_atom": 2.9, "centre_eV": -2.62, "lower_mark_eV": -6.3, "upper_mark_eV": -0.6}, "Pt 5d": {"electrons_per_atom": 8.8, "centre_eV": -4.17, "lower_mark_eV": -4.9, "upper_mark_eV": -3.3}, "O 2p": {"electrons_per_atom": 4.8, "centre_eV": -7.45, "lower_mark_eV": -8.4, "upper_mark_eV": -5.7}}, "states_at_the_fermi_level_per_eV_per_atom": 0.37, "mean_states_per_eV_per_atom_in_ranges_from_the_fermi_level": {"−1.5 to 0 eV": 0.63, "−0.3 to 0 eV": 0.38, "0 to 0.3 eV": 0.59, "0 to 1.5 eV": 0.89}, "shares_at_the_fermi_level_percent": {"Zr 4d": 79, "Pt 5d": 8, "O 2p": 1, "the rest": 12}, "states_at_the_fermi_level_per_eV_per_atom_of_its_element": {"Zr 4d": 0.52, "Pt 5d": 0.1, "O 2p": 0.016}}, "ground_state": {"method": "r²SCAN", "program": "our DFT code", "energy_above_hull_meV_per_atom": 87, "magnetic_order": "none"}, "notes_on_the_results": {"notes": ["Within 1.5 eV of the Fermi level the density of states, per eV and atom and averaged over about 0.1 eV, is highest (1.28) at +1.40 eV. Within 1.5 eV of the Fermi level it is lowest (0.34) at −0.05 eV.", "The remaining notes are on the crystal's structure and ground state.", "Another structure of this formula, one built by analogy with a form of Zr₄Pd₂O, in space group Fd-3m, lies 76 meV per atom below the crystal."]}, "run_times": {"this_property": ["Our DFT code, r²SCAN single point with density of states (7 atoms, 9×9×9 k-mesh, 16×16×16 k-mesh for the density of states): 22 s on 16 vCPUs (Intel Xeon)."]}}